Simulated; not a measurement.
{"title": "SiH₄(g) → SiH₃* + H*, at the two atoms of one dimer (bare Si and bare Si) on Si(001)-2×1, with one P atom just under the site", "sort": "dissociative adsorption", "process": "epitaxy on Si from the vapour, or its doping, pretreatment or contamination", "equation": "SiH₄(g) → SiH₃* + H*", "surface": "Si(001)-2×1, with one P atom just under the site: rows of dimers, eight to a cell. It is clean. The site is the two atoms of one dimer (Si and Si), which are bare. In the equation, * marks a group on the surface.", "molecules": ["silane"], "series": [{"series": "dissociative adsorption, as a guest atom changes (reaction: SiH₄(g) → SiH₃* + H*; crystal: Si; face: (001)-2×1; cover of the other sites: none; at the two atoms of one dimer (bare Si and bare Si))", "what_changes": "a guest atom", "here": "with one P atom just under the site"}, {"series": "dissociative adsorption, as the reaction changes (crystal: Si; face: (001)-2×1; cover of the other sites: none; a guest atom: with one P atom just under the site; at the two atoms of one dimer (bare Si and bare Si))", "what_changes": "the reaction", "here": "SiH₄(g) → SiH₃* + H*"}], "method": {"slab": "The slab has 7 atomic layers, and was built at the bulk's r²SCAN+rVV10 lattice constants. Its lowest two layers are held, as is the underside's ending of H. The top's reconstruction and cover were chosen, and weren't tested against others. For this record DFT relaxed all but the 64 held atoms of the slab's 144 (Si₁₁₁PH₃₂), in a periodic cell of 15.37 by 15.37 Å at 90° (2.36 nm²) that is 25 Å high.", "dft": "Plane-wave PAW DFT in our DFT code, with a cutoff of 510 eV (around which the plane waves fade out), the single k-point (0.25, 0.25), Gaussian smearing of 0.02 eV and a dipole correction. Each gas is one molecule in a box, at the same cutoff. Structures were converged on r²SCAN+rVV10's own forces, to 0.03 eV/Å unless a doubt says otherwise, by our optimiser, in which a learned potential only chooses the next point. Each energy is then a single point with a search for lower electronic states, magnetic ones included. The values in HSE06-D3(BJ), rev-vdW-DF2 and RPBE are such single points on r²SCAN+rVV10's structures, and not those methods' own minima or saddles. RPBE has no dispersion term, so can put a state that dispersion binds, as it does a large adsorbed molecule, far too high.", "search": "Paths were searched with the potential PET-MAD (PET-MAD-S 1.6, learned from r²SCAN without spin), with D3(BJ) added. From 2 choices of reacting atoms it relaxed 208 poses with the bonds half made, tried to climb from 12 of them to saddles, and drove the bonds from 20 other starts, and found 12 paths, repeats included. Some of those tries were on this slab with its other bare atoms of group IV capped by H, since the potential can let them catch the fragments. A saddle from there was only a first guess on the bare slab. One of the lowest paths was then tried in DFT. Each saddle has a negative curvature in DFT, and was followed down on both sides. A lower path, or another reaction altogether, may exist. Any barrier between the gas and the path's start wasn't searched for in DFT.", "zero_point_terms": "They are harmonic, from the vibrations of 11 atoms at and around the reacting bonds, with all the others held. Each is for r²SCAN+rVV10's own states, and needn't suit a method whose value is between others."}, "known_errors": ["This sort of step missed our check against measurements. Against 3 measured activation energies of hydrides' and HCl's sticking on Si(001) and Ge(001), with zero-point terms added and the lowest of our mechanisms for each, r²SCAN+rVV10 was off by 0.33 eV on average (98% of their mean size), and too low in each. On the same structures the error was 0.26 eV (77%) in HSE06-D3(BJ), 0.21 eV (62%) in rev-vdW-DF2, 0.19 eV (57%) in RPBE. An apparent activation energy of sticking is only a rough measure of the saddle's energy from the gas.", "In 94 random steps of this kind, a second search with two to four times the tries found a path more than 0.1 eV lower, or one with no barrier, in 6, where barriers averaged 1.0 eV. Six slower ones hadn't ended, and neither search can find a mechanism that wasn't among its routes.", "On our structures, mostly of non-metals, VASP's single points repeated 133 of r²SCAN+rVV10's barriers to 0.008 eV on average (1% of their mean size), and 159 reaction energies to 0.012 eV (1%). A finer k-mesh moved such values by under 0.01 eV on average (under 1%), and by 0.17 eV at most.", "Energies are electronic ones, extrapolated to no smearing, with no zero-point, thermal or entropy terms and no spin–orbit coupling. They hold for this slab and coverage, and the slab's size wasn't varied for this case."], "reacting_bonds": {"site_and_mechanism": "SiH₃ goes to a surface Si atom and H to the other", "bonds_to_form": ["Si145–Si12", "H146–Si11"], "bonds_to_break": ["Si145–H146"]}, "outcome": "One saddle was found on the path.", "values": [{"quantity": "barrier", "definition": "The energy of the saddle less that of the path's start.", "eV": {"r²SCAN+rVV10": 0.24, "HSE06-D3(BJ)": 0.24, "rev-vdW-DF2": 0.32, "RPBE": 0.3}, "agreement": "The slab's 3 methods with dispersion span 0.08 eV, or 33% of r²SCAN+rVV10's value.", "zero_point_term_to_add_eV": {"r²SCAN+rVV10": -0.01}}, {"quantity": "saddle's energy from the gas", "definition": "The energy of the saddle less that of the reactants apart. It's negative where the saddle lies below the gas's level.", "eV": {"r²SCAN+rVV10": -0.13, "HSE06-D3(BJ)": -0.26, "rev-vdW-DF2": 0.03, "RPBE": 0.39}, "agreement": "The slab's 3 methods with dispersion lie on both sides of zero, and span 0.29 eV, or 223% of r²SCAN+rVV10's value. RPBE, without dispersion, has the opposite sign to r²SCAN+rVV10.", "zero_point_term_to_add_eV": {"r²SCAN+rVV10": 0.03}}, {"quantity": "reverse barrier", "definition": "The energy of the saddle less that of the path's end.", "eV": {"r²SCAN+rVV10": 2.21, "HSE06-D3(BJ)": 2.18, "rev-vdW-DF2": 2.07, "RPBE": 2.1}, "agreement": "The slab's 3 methods with dispersion span 0.14 eV, or 6% of r²SCAN+rVV10's value.", "zero_point_term_to_add_eV": {"r²SCAN+rVV10": -0.04}}, {"quantity": "largest rise", "definition": "Each method's own largest rise from one state to a later one, between the reactants and the products, among the states that it calculated. In r²SCAN+rVV10 it's from the path's start to the saddle.", "eV": {"r²SCAN+rVV10": 0.24, "HSE06-D3(BJ)": 0.24, "rev-vdW-DF2": 0.32, "RPBE": 0.39}, "agreement": "The slab's 3 methods with dispersion span 0.08 eV, or 33% of r²SCAN+rVV10's value.", "zero_point_term_to_add_eV": {"r²SCAN+rVV10": -0.01}}, {"quantity": "adsorption energy", "definition": "The energy of the path's start less that of the reactants apart. It's negative where the gas binds, before it reacts. Only places near the reacting sites were searched.", "eV": {"r²SCAN+rVV10": -0.37, "HSE06-D3(BJ)": -0.5, "rev-vdW-DF2": -0.29, "RPBE": 0.09}, "agreement": "The slab's 3 methods with dispersion agree on the sign, and span 0.21 eV, or 57% of r²SCAN+rVV10's value. RPBE, without dispersion, has the opposite sign to r²SCAN+rVV10.", "zero_point_term_to_add_eV": {"r²SCAN+rVV10": 0.04}}, {"quantity": "reaction energy", "definition": "The energy of the path's end less that of the reactants apart. It's negative where the step releases energy. The product is the minimum in which this path ends, and may not be the lowest.", "eV": {"r²SCAN+rVV10": -2.34, "HSE06-D3(BJ)": -2.43, "rev-vdW-DF2": -2.05, "RPBE": -1.71}, "agreement": "The slab's 3 methods with dispersion agree on the sign, and span 0.38 eV, or 16% of r²SCAN+rVV10's value. RPBE, without dispersion, has the same sign as r²SCAN+rVV10.", "zero_point_term_to_add_eV": {"r²SCAN+rVV10": 0.06}}], "rate_constants": {"about": "log₁₀ of rates in s⁻¹ over one saddle at one site, by harmonic transition-state theory. Each takes its method's energies, and r²SCAN+rVV10's quantum vibrations of the atoms that the zero-point terms cover, with those under 50 cm⁻¹ raised to that. The spread is that of the methods with dispersion. It isn't the whole error, since tunnelling, other paths, anharmonic motion and the other atoms' entropy are left out. None is given where a barrier is too low for the theory, or from a molecule that the method binds by under 3kT. They haven't been checked against measurements, and aren't rates of growth or etching.", "tables": [{"of": "From the gas over the saddle. It's for a free site and an ideal gas at 1 Torr, and holds while adsorbed molecules mostly desorb again. None is given where they would mostly fill the site.", "rates": [{"celsius": 400, "log10_per_second": {"r²SCAN+rVV10": 3.2, "HSE06-D3(BJ)": 4.2, "rev-vdW-DF2": 2.0, "RPBE": -0.7}, "spread_in_decades": 2.2}, {"celsius": 600, "log10_per_second": {"r²SCAN+rVV10": 3.2, "HSE06-D3(BJ)": 3.9, "rev-vdW-DF2": 2.2, "RPBE": 0.1}, "spread_in_decades": 1.7}, {"celsius": 800, "log10_per_second": {"r²SCAN+rVV10": 3.2, "HSE06-D3(BJ)": 3.8, "rev-vdW-DF2": 2.4, "RPBE": 0.7}, "spread_in_decades": 1.4}, {"celsius": 1000, "log10_per_second": {"r²SCAN+rVV10": 3.2, "HSE06-D3(BJ)": 3.7, "rev-vdW-DF2": 2.6, "RPBE": 1.1}, "spread_in_decades": 1.1}]}, {"of": "From the path's start over the saddle. The molecule can desorb instead, so this doesn't rank gases by how readily they react.", "rates": [{"celsius": 400, "log10_per_second": {"r²SCAN+rVV10": 10.2, "HSE06-D3(BJ)": 10.3, "rev-vdW-DF2": 9.7, "RPBE": null}, "spread_in_decades": 0.6}, {"celsius": 600, "log10_per_second": {"r²SCAN+rVV10": 10.6, "HSE06-D3(BJ)": 10.6, "rev-vdW-DF2": 10.2, "RPBE": null}, "spread_in_decades": 0.4}, {"celsius": 800, "log10_per_second": {"r²SCAN+rVV10": 10.9, "HSE06-D3(BJ)": 10.9, "rev-vdW-DF2": null, "RPBE": null}}, {"celsius": 1000, "log10_per_second": {"r²SCAN+rVV10": 11.0, "HSE06-D3(BJ)": 11.1, "rev-vdW-DF2": null, "RPBE": null}}]}, {"of": "Backwards from the path's end over the saddle.", "rates": [{"celsius": 400, "log10_per_second": {"r²SCAN+rVV10": -3.7, "HSE06-D3(BJ)": -3.5, "rev-vdW-DF2": -2.7, "RPBE": -2.9}, "spread_in_decades": 1.0}, {"celsius": 600, "log10_per_second": {"r²SCAN+rVV10": 0.1, "HSE06-D3(BJ)": 0.2, "rev-vdW-DF2": 0.8, "RPBE": 0.7}, "spread_in_decades": 0.7}, {"celsius": 800, "log10_per_second": {"r²SCAN+rVV10": 2.4, "HSE06-D3(BJ)": 2.6, "rev-vdW-DF2": 3.1, "RPBE": 2.9}, "spread_in_decades": 0.7}, {"celsius": 1000, "log10_per_second": {"r²SCAN+rVV10": 4.0, "HSE06-D3(BJ)": 4.2, "rev-vdW-DF2": 4.6, "RPBE": 4.5}, "spread_in_decades": 0.6}]}]}, "notes": ["HSE06-D3(BJ)'s values are less sure, since the program warned of the surface before the step, the path's start, the saddle and the path's end (dispersion reference change, gap may close)."], "states": {"about": "All of these are r²SCAN+rVV10's, unless a key names another method. An atom's number is its place in the cell, and a bonded neighbour is any atom within about 1.3 times the sum of the covalent radii, which at a saddle can be a mere contact. Energies count from the surface before the step, with any arriving gas far away. An imaginary wavenumber is from DFT's curvature along a direction that the optimiser's model gave, so its size is a lower limit. Stiff vibrations are the harmonic ones above 1300 cm⁻¹, of the atoms around the reacting bonds alone. Bader's charges are left out where their basins were doubtful, and on a slab with covalent bonds between like atoms, where their signs can mislead. Löwdin's are on another scale, and are too positive by the electrons that their orbitals miss, as their mean shows. Atoms' moments are Hirshfeld's. A slab's gap and edges are those of the whole thin slab at its k-points, surface states and underside included, so they aren't the material's own. Those points omit Γ, so they can overstate even the slab's gap, and serve only to compare states. Where a molecule has no bound empty level, its LUMO is a state of its box. The dipole is the whole cell's, and is positive where its positive end is on top.", "in_order": [{"state": "the surface before the step", "is": "a minimum", "bonded_neighbours_Å": {"Si11": "P23 2.28, Si27 2.31, Si12 2.33", "Si12": "Si11 2.33, Si24 2.39, Si28 2.40"}, "loewdin_charges_e": {"Si11": 0.25, "Si12": -0.12, "mean of all atoms": 0.04}, "moments_muB": {"cell": 1.0, "Si8": 0.21, "Si11": 0.15, "Si16": 0.11, "Si3": 0.11}, "gap_eV": {"r²SCAN+rVV10": 0.25, "HSE06-D3(BJ)": 0.4}, "band_edges_from_the_vacuum_eV": {"r²SCAN+rVV10": {"highest_filled": -5.0, "lowest_empty": -4.76}, "HSE06-D3(BJ)": {"highest_filled": -4.96, "lowest_empty": -4.56}}, "dipole_e_Å": -0.38}, {"state": "the arriving gas", "is": "a molecule of SiH₄", "lengths_Å": {"Si145–H146": 1.48}, "stiff_vibrations_per_cm": [2237, 2242, 2243, 2244], "bonded_neighbours_Å": {"Si145": "H148 1.48, H147 1.48, H146 1.48, H149 1.48", "H146": "Si145 1.48"}, "loewdin_charges_e": {"Si145": 0.56, "H146": -0.08, "mean of all atoms": 0.05}, "homo_lumo_gap_eV": {"r²SCAN+rVV10": 8.81, "HSE06-D3(BJ)": 9.0}}, {"state": "the path's start", "is": "a minimum", "energy_eV": -0.37, "lengths_Å": {"Si145–Si12": 3.75, "H146–Si11": 1.81, "Si145–H146": 1.55}, "stiff_vibrations_per_cm": [1852, 2240, 2272, 2300], "bonded_neighbours_Å": {"Si11": "H146 1.81, P23 2.30, Si27 2.35, Si12 2.37", "Si12": "Si11 2.37, Si24 2.39, Si28 2.40", "Si145": "H148 1.47, H149 1.48, H147 1.48, H146 1.55", "H146": "Si145 1.55, Si11 1.81"}, "loewdin_charges_e": {"Si11": 0.32, "Si12": -0.18, "Si145": 0.66, "H146": -0.1, "mean of all atoms": 0.04}, "moments_muB": {"cell": 1.0, "Si8": 0.49}, "gap_eV": {"r²SCAN+rVV10": 0.28, "HSE06-D3(BJ)": 0.53}, "dipole_e_Å": -0.02}, {"state": "the saddle", "is": "a saddle", "energy_eV": -0.13, "lengths_Å": {"Si145–Si12": 2.88, "H146–Si11": 1.6, "Si145–H146": 1.72}, "angles_deg": {"H146–Si145–Si12": 80, "Si145–H146–Si11": 116}, "imaginary_wavenumber_per_cm": 211, "stiff_vibrations_per_cm": [1705, 2159, 2225, 2266], "bonded_neighbours_Å": {"Si11": "H146 1.60, P23 2.30, Si27 2.37, Si12 2.37, Si145 2.83", "Si12": "Si11 2.37, Si24 2.37, Si28 2.38, Si145 2.88", "Si145": "H149 1.48, H148 1.48, H147 1.49, H146 1.72, Si11 2.83, Si12 2.88", "H146": "Si11 1.60, Si145 1.72"}, "loewdin_charges_e": {"Si11": 0.3, "Si12": -0.18, "Si145": 0.64, "H146": -0.05, "mean of all atoms": 0.04}, "moments_muB": {"cell": 1.0, "Si8": 0.51}, "gap_eV": {"r²SCAN+rVV10": 0.28, "HSE06-D3(BJ)": 0.55}, "dipole_e_Å": -0.14}, {"state": "the path's end", "is": "a minimum", "energy_eV": -2.34, "lengths_Å": {"Si145–Si12": 2.34, "H146–Si11": 1.49, "Si145–H146": 3.96}, "stiff_vibrations_per_cm": [2169, 2196, 2212, 2223], "bonded_neighbours_Å": {"Si11": "H146 1.49, P23 2.31, Si27 2.37, Si12 2.41", "Si12": "Si145 2.34, Si24 2.36, Si28 2.36, Si11 2.41", "Si145": "H147 1.48, H149 1.49, H148 1.49, Si12 2.34", "H146": "Si11 1.49"}, "loewdin_charges_e": {"Si11": 0.25, "Si12": 0.01, "Si145": 0.42, "H146": -0.04, "mean of all atoms": 0.04}, "moments_muB": {"cell": 1.0, "Si8": 0.54}, "gap_eV": {"r²SCAN+rVV10": 0.36, "HSE06-D3(BJ)": 0.66}, "dipole_e_Å": -0.29}]}, "structures": {"about": "Positions in Å of the reacting groups and the atoms that hold them, with the vacuum along +z. The slab is periodic in its plane, so two bonded atoms may be printed a cell apart. The minima and saddles are r²SCAN+rVV10's.", "the path's start": "Si11 8.63 7.67 14.57; Si12 10.89 7.65 15.26; P23 7.87 5.71 13.63; Si24 11.41 5.83 13.80; Si27 7.78 9.72 13.78; Si28 11.40 9.49 13.80; Si145 7.98 7.15 17.56; H146 7.66 7.25 16.05; H147 6.69 6.73 18.16; H148 9.06 6.17 17.74; H149 8.36 8.52 17.93", "the saddle": "Si11 8.54 7.66 14.63; Si12 10.85 7.65 15.15; P23 7.85 5.69 13.63; Si24 11.41 5.79 13.79; Si27 7.79 9.73 13.76; Si28 11.41 9.52 13.78; Si145 9.07 7.25 17.38; H146 7.93 7.42 16.09; H147 7.80 6.92 18.09; H148 9.96 6.08 17.57; H149 9.51 8.57 17.85", "the path's end": "Si11 8.35 7.64 14.87; Si12 10.75 7.65 14.97; P23 7.85 5.72 13.67; Si24 11.41 5.74 13.76; Si27 7.79 9.66 13.77; Si28 11.41 9.56 13.75; Si145 11.58 7.68 17.16; H146 7.74 7.42 16.21; H147 11.14 6.47 17.89; H148 13.07 7.70 17.09; H149 11.11 8.89 17.87"}, "run_times": ["relaxations with the learned potential PET-MAD and D3(BJ) (144 atoms): 38 s on 8 vCPUs (Intel Xeon).", "r²SCAN+rVV10 relaxation in our DFT code, with the learned potential PET-MAD choosing the steps, 6 runs (144 to 149 atoms): 211 to 395 s each on 16 vCPUs (AMD EPYC).", "r²SCAN+rVV10 single point in our DFT code, with a search for lower electronic states, 9 runs (144 to 149 atoms): 238 to 566 s each on 16 vCPUs (AMD EPYC, Intel Xeon).", "search for the step's paths with the learned potential PET-MAD and D3(BJ), 2 runs (149 to 163 atoms): 2,791 to 3,760 s each on 16 vCPUs (AMD EPYC).", "r²SCAN+rVV10 relaxation of a molecule in our DFT code, with the learned potential PET-MAD choosing the steps (5 atoms): 19 s on 8 vCPUs (AMD EPYC).", "r²SCAN+rVV10 single point of a molecule in our DFT code, with a search for lower electronic states (5 atoms): 20 s on 8 vCPUs (AMD EPYC).", "r²SCAN+rVV10 search for saddles and their ends in our DFT code, with the learned potential PET-MAD choosing the steps (149 atoms): 1,058 s on 16 vCPUs (AMD EPYC).", "rev-vdW-DF2 single point of a molecule in our DFT code, with a search for lower electronic states (5 atoms): 10 s on 8 vCPUs (AMD EPYC).", "RPBE single point of a molecule in our DFT code, with a search for lower electronic states (5 atoms): 6 s on 8 vCPUs (AMD EPYC).", "HSE06-D3(BJ) single point of a molecule in our DFT code, with a search for lower electronic states (5 atoms): 15 s on 8 vCPUs (AMD EPYC).", "rev-vdW-DF2 single point in our DFT code, with a search for lower electronic states (144 atoms): 344 s on 16 vCPUs (Intel Xeon).", "RPBE single point in our DFT code, with a search for lower electronic states (144 atoms): 163 s on 16 vCPUs (AMD EPYC).", "HSE06-D3(BJ) single point in our DFT code, with a search for lower electronic states (144 atoms): 21 s on one H200.", "rev-vdW-DF2 single points on 3 structures in our DFT code, with a search for lower electronic states (149 atoms): 254 s on 16 vCPUs (AMD EPYC).", "RPBE single points on 3 structures in our DFT code, with a search for lower electronic states (149 atoms): 182 s on 16 vCPUs (AMD EPYC).", "HSE06-D3(BJ) single points on 3 structures in our DFT code, with a search for lower electronic states (149 atoms): 59 s on one H200.", "r²SCAN+rVV10 force constants by finite differences in our DFT code, 4 runs (144 to 149 atoms): 833 to 1,853 s each on 16 vCPUs (AMD EPYC).", "r²SCAN+rVV10 force constants by finite differences in our DFT code (5 atoms): 48 s on 8 vCPUs (AMD EPYC)."]}